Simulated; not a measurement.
{"formula": "GeSi", "space_group": "F-43m", "property": "point defect", "of": {"defect": "Au on Ge's site"}, "method": {"name": "HSE06 supercell at one k-point, with the atoms relaxed from where r²SCAN left them after a search in PBEsol, and corrected for its size, with r²SCAN's changes of energy in a larger supercell of 128 atoms", "program": "VASP 6.6.1, with our DFT code for the band gap and the permittivities, our DFT code for the step to the valence-band top, and pydefect 0.10.1 for the correction", "known_error": "Twelve levels of V to Ni in five semiconductors, none an oxide or halide, lay 0.2 eV too near the valence band on average and up to 0.75; those tests had no larger supercell, no relaxation in the hybrid and no 4d or 5d guest. This method failed a later check on impurities of many sorts, though it would have passed without the cases in Ge. It missed 11 of 52 measured levels, and we allowed at most a fifth. With each missed one put at a band edge, it was off by 17% of the gap on average, and a guess of mid-gap by 24%. That leaves out 54 more, which it hadn't settled or hadn't been run for. Of the 33 in hosts other than Ge it missed 2, and was off by 9%, against that guess's 24%. Any check of this hybrid's levels against measurement, here or in the notes, used r²SCAN's step from the supercell's highest filled level to the valence-band top. None was repeated with the hybrid's own step, which is used here. That step is calculated in our DFT code, and is taken to be the same in VASP."}, "notes": ["Only the nearest neighbours are listed, so longer bonds may be left out.", "Spin–orbit coupling is left out, though it is strong in the 5d shell of Au, so any level or spin that involves that shell is less sure."], "caution": "Some of these results are doubtful; see the notes after them.", "structure": {"cell": {"a": 5.545}, "sites": [["Ge", "4a", 0, 0, 0], ["Si", "4c", 0.25, 0.25, 0.25]], "relaxed_in": "r²SCAN", "starting_structure": "a calculated one from the Materials Project"}, "values": {"host_band_gap_eV": 1.1, "stable_charges": [1, 0, -1, -2], "transition_levels": [{"charges": "+1/0", "above_valence_band_eV": 0.22, "below_conduction_band_eV": 0.88}, {"charges": "0/-1", "above_valence_band_eV": 0.46, "below_conduction_band_eV": 0.64}, {"charges": "-1/-2", "above_valence_band_eV": 1.0, "below_conduction_band_eV": 0.1}], "capture_of_a_carrier": {"charge_before": 0, "captures": "electron", "zero_phonon_line_eV": 0.64, "relaxation_energy_eV": 0.19, "mean_phonon_energy_meV": 32, "huang_rhys_factor": null, "classical_barrier_to_nonradiative_capture_eV": null, "emission_peak_if_radiative_eV": 0.45, "emission_width_at_300_K_eV": 0.25}}, "ground_state": {"method": "r²SCAN", "program": "our DFT code", "energy_above_hull_meV_per_atom": 13, "magnetic_order": "none"}, "notes_on_the_results": {"notes": ["Charges from +1 to −3 were calculated, in a supercell of 54 atoms whose images lie 11.8 Å apart. There, at one mean-value k-point, away from Γ, VASP relaxed 16 defect structures with PBEsol, and then, with r²SCAN, the best at each charge that the defect held. A relaxation stops, often at its first step in the second functional, once it is predicted to gain under 4 meV more in the first or 8 meV in the second, and that gain is counted. One that runs out of steps may have up to 50 meV left. The size correction (after Kumagai and Oba) uses a static permittivity of 13.0.", "VASP then relaxed the perfect cell and six of the defect's structures in HSE06, on the same lattice. The perfect cell's atoms hardly moved. The valence-band top is the perfect cell's highest level, moved by HSE06's own step from its k-point to the true top, and the gap of 1.1 eV is HSE06's by our DFT code. The step from the perfect cell's highest filled level to the valence-band top is 0.26 eV, by two HSE06 runs in our DFT code on r²SCAN's structures: the perfect supercell at its one k-point, and the crystal's own cell on a k-mesh. Having only one k-point shifts that level, usually downwards through the exact exchange, and counting the step from it cancels that error.", "With r²SCAN, VASP also relaxed the states that are stable or nearly so in a larger supercell, of 128 atoms whose images lie 15.7 Å apart, and corrected them likewise. That changed their energies by +0.15 eV at +1, +0.21 eV at 0, +0.24 eV at −1 and +0.08 eV at −2. HSE06 wasn't run in that cell, and its energies at those charges are given the same changes. A still larger cell might move a level by up to as much again, either way.", "As the Fermi level rises through the gap, the defect's charge goes from +1 to 0, then −1, then −2. (+1/0) lies 0.22 eV above the valence-band top and 0.88 eV below the conduction-band bottom. (0/−1) lies 0.46 eV above the valence-band top and 0.64 eV below the conduction-band bottom. (−1/−2) lies 1.00 eV above the valence-band top and 0.10 eV below the conduction-band bottom.", "Counting from the valence-band top, the study from r²SCAN's energies, in the same gap, has (+1/0) at 0.25 eV; (0/−1) at 0.51 eV; (−1/−2) at 1.03 eV. Not all of that study's levels are settled.", "At a charge of −1, it has 4 Si at 2.36 to 2.39 Å, where Ge had 4 Si at 2.40 Å. At a charge of −2, with one unpaired electron and 56% of the atoms' spin on one Au and two Si, it has 4 Si at 2.34 to 2.37 Å, where Ge had 4 Si at 2.40 Å. At a charge of 0, with one unpaired electron and 37% of the atoms' spin on one Au and one Si, it has 4 Si at 2.36 to 2.44 Å, where Ge had 4 Si at 2.40 Å. At a charge of +1, it has 4 Si at 2.38 to 2.49 Å, where Ge had 4 Si at 2.40 Å.", "The defect's own relaxation in HSE06 gained 0.01 eV at +1, 0.01 eV at 0, 0.02 eV at −1, 0.01 eV at −2 and 0.01 eV at −3.", "At a charge of 0 the defect can capture an electron from the conduction-band bottom, which frees 0.64 eV. The atoms then move, by 2.4 amu^½ Å in mass-weighted distance, and give 0.19 eV to phonons, so the emission peaks at 0.45 eV. By the forces that set off that motion, the phonons' mean energy is 32 meV. That makes the band 0.18 eV wide at half its height in the cold, and 0.25 eV at 300 K. The classical barrier to capture and the Huang–Rhys factor are too sensitive to the small forces that were left on the initial structure to be given. Any error in HSE06's gap passes into these energies. Stiff modes rule the phonons' mean energy, so a Huang–Rhys factor made from it would be a lower bound. This isn't the light of a transition within Au's own d or f shells, which wasn't calculated. In our one test, HSE06 put the emission of C in GaN 0.6 eV too low.", "Where Au has a partly filled d or f shell, its levels are less sure, since its starting structures and spins come from semilocal functionals, and a hybrid too can misplace such a shell. That near the conduction-band bottom, and at so high a charge, (−1/−2) may not lie in the gap at all, given the error of the correction for the cell's size.", "Another form of this crystal is 5 meV per atom lower, so this one may be unstable to a distortion that this supercell can't hold.", "The functionals r²SCAN and HSE06 agree that this defect can turn negative (an acceptor level), but not on whether it can also turn positive (a donor level): in r²SCAN it is stable at a charge of 0, −1 and −2; in HSE06 at +1, 0, −1 and −2. A level counts here however deep it is, and needn't dope the crystal. In r²SCAN a state at a disputed charge isn't counted, so that difference may not be real. Further charges may be stable in r²SCAN. Of the levels that can be compared, (0/−1) differs most: r²SCAN and HSE06 put it 46% and 42% of the way up their gaps, and differ by 4% of the gap. These results aren't independent: the hybrid starts from r²SCAN's structures and spins and tries no other charge, and r²SCAN takes HSE06's band edges. The defect wasn't calculated in DD-RSH-CAM.", "The remaining notes are on the crystal's structure and ground state.", "At its size, the gap in r²SCAN is typically 20 to 40% too narrow, by our tests, and can be under half the real one."]}, "run_times": {"this_property": ["Our DFT code, r²SCAN single point (2 atoms, 6×6×6 k-mesh): 2 s on 4 vCPUs (AMD EPYC 9R05).", "Our DFT code, HSE06 single point with band energies (2 atoms, 7×7×7 k-mesh, bands at 3 k-points): 6 s on 16 vCPUs (AMD EPYC).", "Our DFT code, r²SCAN single point with band energies (2 atoms, 432 k-points, bands at 4 k-points): 3 s on 4 vCPUs (Intel Xeon 6975P-C).", "Our DFT code, r²SCAN DFPT Γ-point phonons, permittivity and Born charges with their ground state (2 atoms, 7×7×7 k-mesh, 10×10×10 k-mesh for the density and further k-points of its own for the field's response): 12 s on 4 vCPUs (Intel Xeon 6975P-C).", "pydefect, finite-size charge corrections, 32 runs: 2 to 3 s each on 4 vCPUs (AMD EPYC), summing to 76 s.", "Our DFT code, HSE06 single point of the perfect supercell for the step to the valence-band top (54 atoms, 1 k-point): 18 s on 16 vCPUs (Intel Xeon).", "Our DFT code, HSE06 single point with band edges for the step to the valence-band top (2 atoms, 576 k-points): 9 s on 16 vCPUs (Intel Xeon).", "Its runs, timed or not, include those on the perfect crystal, and the semilocal search for the defect's structures."]}}